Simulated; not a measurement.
{"formula": "Ba3Sb2P", "space_group": "P-62m", "property": "lattice thermal conductivity", "of": {"temperature_K": 300}, "method": {"name": "the phonons' Boltzmann equation with three-phonon, four-phonon and isotope scattering, and wave-like tunnelling between branches, on forces from r²SCAN+rVV10", "program": "The DFT code, phono3py 4.13 and FourPhonon 1.3, with our own scripts for the force constants", "known_error": "In our test of r²SCAN near 300 K on 44 crystals that are bonded in three dimensions, it lay typically 13% above single crystals' measured values and 50% above polycrystals', and one in ten was off by a factor of 2."}, "notes": ["The crystal is taken as perfectly ordered, and any mixing of its elements on one kind of site, as in a solid solution, would usually lower the conductivity, and greatly if their masses differ widely.", "The conductivity is a mean over directions, for the perfect lattice as it is at 0 K, whether or not that survives to this temperature.", "The force constants were fitted to the forces in 90 randomly displaced supercells, with Born charges found by perturbation theory with r²SCAN.", "The strongest bonds set the cubic forces' share, which says little of a loosely held atom.", "The carriers' medians are weighted by the heat that each mode carries, and that of the free path needn't be the product of the other two. These medians follow whichever modes still carry the heat, so more scattering can raise them.", "Branches are counted from the lowest at each wavevector.", "The phonons' mesh has 891 wavevectors, and a listed mode's share of the heat is that of all its equivalent wavevectors together. The modes nearest Γ also stand for the longer waves that the mesh misses, so their shares, and those of the lowest frequencies, depend on the mesh.", "Tunnelling between branches is in the conductivity, and is left out of the shares of the heat and of the medians.", "An element's sites are numbered in the order in which the structure lists them.", "Wavevectors q are in the reciprocal axes of the conventional cell.", "The values leave out spin–orbit coupling.", "The remaining notes are on the crystal's structure and ground state.", "Without spin–orbit coupling, a narrow gap in r²SCAN+rVV10 of a compound of Sb, Te, Hg or Tl can be too wide as well as too narrow.", "With spin–orbit coupling a gap in r²SCAN+rVV10 is usually too narrow, so it needn't be nearer the real one than the gap without."], "structure": {"cell": {"a": 8.974, "c": 6.753}, "sites": [["Ba", "3f", 0.2897, 0, 0], ["Ba", "3g", 0.6623, 0, 0.5], ["Sb", "4h", "1/3", "2/3", 0.2134], ["P", "2e", 0, 0, 0.3303]], "relaxed_in": "r²SCAN+rVV10", "starting_structure": "a calculated one from the Open Quantum Materials Database"}, "values": {"conductivity_W_per_m_K": 1.9, "conductivity_by_axis_W_per_m_K": {"a": 1.7, "b": 1.7, "c": 2.2}, "isotopically_pure_conductivity_W_per_m_K": 1.9, "conductivity_in_100_nm_grains_W_per_m_K": 1.3, "conductivity_by_axis_within_one_100_nm_grain_W_per_m_K": {"a": 1.2, "b": 1.2, "c": 1.7}, "frequency_below_which_heat_is_carried_in_100_nm_grains_cm-1": {"50%": 43, "90%": 93}, "percent_of_heat_by_the_lowest_three_branches_in_100_nm_grains": 56, "lattice_thermal_diffusivity_mm2_per_s": 1.8, "isochoric_heat_capacity_MJ_per_m3_K": 1.03, "heat_carriers": {"median_free_path_nm": 28, "median_speed_km_per_s": 1.7, "median_lifetime_ps": 15, "percent_of_heat_capacity_that_carries_half_the_heat": 1.6}, "frequency_below_which_heat_is_carried_cm-1": {"50%": 34, "90%": 85}, "percent_of_heat_by_frequency_cm-1": {"0 to 10": 5, "10 to 20": 22, "20 to 30": 16, "30 to 40": 14, "40 to 50": 13, "50 to 60": 9, "60 to 70": 4, "70 to 80": 4, "80 to 90": 3, "90 to 100": 3, "over 100": 5}, "percent_of_heat_by_branch": {"1": 27, "2": 15, "3": 26, "4": 5, "5": 3, "6": 2, "7 to 36": 23}, "modes_that_carry_the_most_heat": [{"branch": 3, "at": "q = (1/9, 0, 0)", "equivalent_wavevectors": 6, "frequency_cm-1": 16, "speed_km_per_s": 3.2, "lifetime_ps": 91, "percent_of_heat": 5.7}, {"branch": 1, "at": "q = (1/9, 0, 1/11)", "equivalent_wavevectors": 12, "frequency_cm-1": 11, "speed_km_per_s": 1.7, "lifetime_ps": 160, "percent_of_heat": 4.7}, {"branch": 1, "at": "q = (1/9, 0, 0)", "equivalent_wavevectors": 6, "frequency_cm-1": 8, "speed_km_per_s": 1.7, "lifetime_ps": 210, "percent_of_heat": 3.5}, {"branch": 3, "at": "q = (1/9, 0, 1/11)", "equivalent_wavevectors": 12, "frequency_cm-1": 23, "speed_km_per_s": 3.4, "lifetime_ps": 20, "percent_of_heat": 2.4}, {"branch": 3, "at": "q = (0, 0, 1/11)", "equivalent_wavevectors": 2, "frequency_cm-1": 15, "speed_km_per_s": 3.3, "lifetime_ps": 92, "percent_of_heat": 2.1}, {"branch": 2, "at": "q = (1/9, 0, 1/11)", "equivalent_wavevectors": 12, "frequency_cm-1": 12, "speed_km_per_s": 1.9, "lifetime_ps": 50, "percent_of_heat": 1.9}, {"branch": 3, "at": "q = (1/9, 1/9, 0)", "equivalent_wavevectors": 6, "frequency_cm-1": 27, "speed_km_per_s": 3.2, "lifetime_ps": 41, "percent_of_heat": 1.9}, {"branch": 2, "at": "q = (1/9, 0, 0)", "equivalent_wavevectors": 6, "frequency_cm-1": 10, "speed_km_per_s": 2.1, "lifetime_ps": 58, "percent_of_heat": 1.5}], "heat_capacity_weighted_anharmonic_linewidth_percent_of_frequency": 2.1, "cubic_forces_at_classical_thermal_displacements_percent_of_harmonic": 23, "four_phonon_percent_of_heat_carrying_phonons_scattering": 6, "tunnelling_percent_of_conductivity": 6}, "ground_state": {"method": "r²SCAN+rVV10", "program": "dft", "energy_above_hull_meV_per_atom": 28, "magnetic_order": "none"}, "notes_on_the_results": {"notes": ["The conductivity would be 6% higher without four-phonon scattering, and unchanged in the relaxation-time approximation.", "Our own correction for the longest sound waves, which phono3py's mesh samples poorly, gives 9% of the conductivity.", "The grains' walls are taken to scatter every phonon. The conductivity in grains includes 0.12 W/(m K) of tunnelling, which was calculated again with the walls' scattering added to the modes' widths. The values by axis within one grain include tunnelling.", "Tunnelling isn't calculated again for the mean values without four-phonon scattering and with one isotope of each element, but is held at 0.11 W/(m K).", "By the fitted force constants, the lowest optical mode at Γ is 57 cm⁻¹, with 62% of its kinetic energy on Ba (44% on Ba1 and 17% on Ba2) and 38% on Sb; and the lowest mode of the waves that double the cell, at M, is 35 cm⁻¹, moving the atoms mostly perpendicular to c, with 50% of its kinetic energy on Ba (27% on Ba1 and 23% on Ba2) and 49% on Sb. Under 40 cm⁻¹ the fit can be off by tens of cm⁻¹, and can hide a weak instability. A mode can be low because its atoms are heavy, so these shares needn't show which atom is held most loosely.", "A separate calculation of its harmonic spectrum, by frozen waves, found no imaginary mode at its own wavevectors."]}, "run_times": {"this_property": ["Drawing of randomly displaced supercells: 1 s on 4 vCPUs (AMD EPYC).", "r²SCAN+rVV10 single point, 94 runs: from 8 s (36 atoms, 4 k-points) to 34 s (60 atoms, 9 k-points) on 16 vCPUs (AMD EPYC), summing to 23 min.", "r²SCAN DFPT permittivity and Born charges with their ground state (12 atoms, 80 k-points, 441-point k-mesh for the density and further k-points of its own for the field's response): 3.0 min on 16 vCPUs (AMD EPYC).", "phono3py and FourPhonon, phonon Boltzmann transport with three-phonon scattering and randomly sampled four-phonon processes, after a fit of force constants to given forces (12 atoms, 891 three-phonon q-points): 3.7 min on 16 vCPUs (AMD EPYC).", "Together these used 8.0 vCPU-hours."]}}